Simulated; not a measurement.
{"formula": "YSc2GaC", "space_group": "P4/mmm", "property": "electric field gradients and quadrupole couplings", "method": {"name": "r²SCAN", "program": "dft", "known_error": "In our tests on 74 crystals, 83 quadrupole couplings of various elements lay typically 10% from the measured ones, and within 25% four times in five, though small ones can be far off."}, "notes": ["The gradients are for atoms at rest. Vzz is the tensor's principal value of largest size. A coupling is the size of eQVzz/h, for the isotope's tabulated quadrupole moment Q (Stone, IAEA, INDC(NDS)-0833, 2021)."], "caution": "Some of these results are doubtful; see the notes after them.", "values": {"sites": {"Y": {"Vzz_1e21_V_per_m2": -19.3, "asymmetry": 0.0}, "Sc": {"Vzz_1e21_V_per_m2": -11.9, "asymmetry": 0.01, "isotope": "45Sc", "quadrupole_coupling_size_MHz": 63.5, "highest_NQR_line_MHz": 13.6}, "Ga": {"Vzz_1e21_V_per_m2": 2.88, "asymmetry": 0.0, "Vzz_axis": "along c", "isotope": "69Ga", "quadrupole_coupling_size_MHz": 11.9, "highest_NQR_line_MHz": 5.96}, "C": {"Vzz_1e21_V_per_m2": 0.11, "asymmetry": 0.0}}}, "structure": {"cell": {"a": 4.506, "c": 4.808}, "sites": [["Y", "1a", 0, 0, 0], ["Sc", "2e", 0, 0.5, 0.5], ["Ga", "1c", 0.5, 0.5, 0], ["C", "1b", 0, 0, 0.5]], "relaxed_in": "r²SCAN", "starting_structure": "a calculated one from the Alexandria database"}, "ground_state": {"method": "r²SCAN", "program": "dft", "energy_above_hull_meV_per_atom": 26, "magnetic_order": "none"}, "notes_on_the_results": {"notes": ["By Löwdin's projections, Ga's p orbital along the axis of Vzz holds 0.97 electrons, and the two across it 0.97 each on average. These counts move charge from anions to cations, so they compare only between sites with like neighbours, and to about 0.03 electron. In our tests an imbalance of under 0.2 electron followed the gradient poorly.", "At Y, Sc and C, a coarser mesh of k-points may change the gradient by up to a quarter, or by 0.04 × 10²¹ V/m² where it is small.", "The remaining notes are on the crystal's structure and ground state.", "The ground state's bands, in r²SCAN, touch or overlap only slightly, and that functional can close a real gap."]}, "run_times": {"this_property": ["r²SCAN single point with electric field gradients, 2 runs (5 atoms): 11 s (1,764 k-points) and 19 s (3,888 k-points) on 4 vCPUs (AMD EPYC).", "r²SCAN single point (5 atoms, 896 k-points): 12 s on 4 vCPUs (AMD EPYC).", "Together these used 2.8 vCPU-minutes."]}}